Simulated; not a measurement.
{"formula": "Pd12In3Sb", "space_group": "P4/mmm", "property": "relaxed structure and formation energy", "method": {"name": "r²SCAN", "program": "dft", "known_error": "On alloys and other crystals with few anions or none in our tests, it missed measured formation enthalpies by 0.05 eV per atom and volumes by 1.5% on average. Its competing phases and elements may have used any of our builds. Put on one zero, their energies agreed within 0.13 meV per atom in nine of ten, but about one magnetic run in fifty ended in another state."}, "notes": ["A learned potential took the relaxation's first steps, and DFT finished it. No distortion of lower symmetry was looked for, except any that an order of spins or orbitals brings, so the crystal may be unstable against one.", "The values with spin–orbit coupling rest on a further run, with no atom moved. All the others leave it out.", "The hull is built from a list of measured and predicted phases of these elements, in the same method. Most of those were relaxed by a learned potential and then loosely by DFT, which in a few left the potential's cell as it was.", "In our tests the cohesive energies of 22 transition metals missed by 0.4 eV per atom on average, and a compound carries its elements' errors in proportion.", "The states at the Fermi level are averaged over about 0.1 eV.", "A label such as Pd1 counts that element's sites, in the structure's order.", "The formation energy is relative to fcc Pd (ferromagnetic in r²SCAN, unlike the real metal; the moments lower that metal by about 10 meV per Pd atom), tetragonal In and rhombohedral Sb.", "Our list of phases has no other structure of this formula, so none was compared."], "values": {"formation_energy_eV_per_atom": -0.463, "energy_above_hull_meV_per_atom": 21, "cohesive_energy_eV_per_atom": 4.15, "band_gap_eV": 0.0, "states_at_fermi_level_per_eV_per_atom": 0.6, "unenhanced_sommerfeld_coefficient_mJ_per_K2_per_mol_of_atoms": 1.42, "density_g_per_cm3": 11.28, "volume_Å3_per_atom": 16.03, "magnetic_order": "none", "formation_energy_with_spin_orbit_eV_per_atom": -0.46, "band_gap_with_spin_orbit_eV": 0.0, "states_at_fermi_level_with_spin_orbit_per_eV_per_atom": 0.59, "dimensions_of_bonding": 3, "is_polar": false, "nearest_neighbours_Å": {"Pd–In": 2.81, "Pd–Pd": 2.82, "Pd–Sb": 2.82}, "neighbours": {"Pd1, Pd3 and Pd4": "4 In at 2.81 to 2.83 Å and 8 Pd at 2.82 to 2.85 Å [cuboctahedron]", "Pd2": "4 Sb at 2.82 Å and 8 Pd at 2.82 Å [cuboctahedron]", "Pd5": "8 Pd (6 at 2.82 and 2 at 2.83 Å), 2 Sb at 2.82 Å and 2 In at 2.87 Å [cuboctahedron]", "In1 and In2": "12 Pd at 2.81 to 2.87 Å [cuboctahedron]", "Sb": "12 Pd at 2.82 Å [cuboctahedron]"}, "shortest_distances_of_other_pairs_Å": {"In–In": 3.99, "Sb–Sb": 3.99}, "lowest_mixture_of_other_formulas": [{"formula": "Pd3In", "space_group": "I4/mmm", "share_of_atoms": 0.75, "formation_energy_eV_per_atom": -0.503, "structure_is_from": "the Materials Project"}, {"formula": "Pd20Sb7", "space_group": "R-3", "share_of_atoms": 0.225, "formation_energy_eV_per_atom": -0.439, "structure_is_from": "the Materials Project"}, {"formula": "Pd5Sb", "space_group": "C2/m", "share_of_atoms": 0.025, "formation_energy_eV_per_atom": -0.315, "structure_is_by_analogy": true}], "energy_above_that_mixture_meV_per_atom": 21}, "structure": {"cell": {"a": 3.992, "c": 16.099}, "sites": [["Pd", "1a", 0, 0, 0], ["Pd", "1b", 0, 0, 0.5], ["Pd", "2g", 0, 0, 0.2516], ["Pd", "4i", 0, 0.5, 0.1249], ["Pd", "4i", 0, 0.5, 0.3759], ["In", "1c", 0.5, 0.5, 0], ["In", "2h", 0.5, 0.5, 0.248], ["Sb", "1d", 0.5, 0.5, 0.5]], "relaxed_in": "r²SCAN", "before_relaxation": {"source": "a calculated one from the Alexandria database", "space_group": "P4/mmm", "cell": {"a": 4.033, "c": 16.238}, "sites": [["Pd", "1a", 0, 0, 0], ["Pd", "1b", 0, 0, 0.5], ["Pd", "2g", 0, 0, 0.2518], ["Pd", "4i", 0, 0.5, 0.1248], ["Pd", "4i", 0, 0.5, 0.3763], ["In", "1c", 0.5, 0.5, 0], ["In", "2h", 0.5, 0.5, 0.2477], ["Sb", "1d", 0.5, 0.5, 0.5]]}}, "notes_on_the_results": {"notes": ["The relaxed crystal is itself among the listed phases, one from Alexandria.", "No lower state came from starting with parallel spins."]}, "run_times": {"relaxation_and_ground_state": ["The learned potential PET-MAD, first guess at the structure, which DFT may not use (16 atoms): 11 s on 4 vCPUs (AMD EPYC).", "r²SCAN single point, 2 runs (16 atoms): 11 s (243 k-points, light settings) and 21 s (32 k-points, spin-polarised) on 4 vCPUs.", "r²SCAN single point, 3 runs (16 atoms): from 15 s (243 k-points, spin-polarised, light settings) to 25 s (864 k-points) on 16 vCPUs (Intel Xeon), summing to 60 s.", "r²SCAN relaxation (16 atoms, 243 k-points, 4 steps): 22 s on 16 vCPUs (Intel Xeon).", "r²SCAN single point with band energies (16 atoms, 196 k-points, bands at 111 k-points): 25 s on 16 vCPUs (Intel Xeon).", "r²SCAN single point with density of states (16 atoms, 98 k-points, 784-point k-mesh for the density of states): 21 s on 16 vCPUs (Intel Xeon).", "r²SCAN+SOC single point with density of states (16 atoms, 98 k-points, 784-point k-mesh for the density of states): 32 s on 16 vCPUs (AMD EPYC).", "Together these used 46 vCPU-minutes."]}}